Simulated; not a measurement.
{"formula": "LaBiO4", "space_group": "I4_1/a", "property": "Seebeck coefficient against doping and temperature", "of": {"carriers": "holes"}, "method": {"name": "Boltzmann equation at a constant relaxation time, on HSE06's bands with spin–orbit coupling, as our own script fitted them to its levels and r²SCAN's", "program": "The DFT code and BoltzTraP2 26.3.1", "known_error": "In our only tests with gaps over 1 eV in r²SCAN, on three oxides and TiCoSb, whose gaps reach 2.2 eV, it fell short of all 14 measured coefficients, typically by a third."}, "notes": ["BoltzTraP2 interpolated the bands from 119 k-points that symmetry leaves distinct, and misses further points near the edges by about 2 meV.", "Each mass is that of one parabolic band with as many holes and the same conductivity or Seebeck coefficient.", "The values without an axis are for grains of all orientations side by side.", "While one sign of carrier conducts, the coefficient depends on how the relaxation time changes with energy, and not on its length. The second set of values has scattering in proportion to the density of states, which in doped crystals missed measurements by more, nearly always falling short, and sometimes had the wrong sign.", "Doping only moves the Fermi level in the static crystal's bands, which is crude at 10²¹ per cm³. Phonon drag and polarons are left out, and whether the crystal can be so doped or so heated isn't calculated.", "The remaining notes are on the crystal's structure and ground state.", "The gap in r²SCAN is typically 20 to 30% too narrow, by our tests."], "caution": "Some of these results are doubtful; see the notes after them.", "structure": {"origin_choice": 2, "cell": {"a": 5.54, "c": 11.72}, "sites": [["La", "4a", 0, 0.25, 0.125], ["Bi", "4b", 0, 0.25, 0.625], ["O", "16f", 0.1842, 0.002, 0.7165]], "relaxed_in": "r²SCAN", "starting_structure": "a guess, made by putting other elements into another crystal's structure, and relaxing or resizing it with learned potentials"}, "values": {"net_doping_per_cm3": [1e+18, 1e+19, 1e+20, 1e+21], "seebeck_coefficient_microvolt_per_K": {"300 K": [779, 581, 382, 182], "600 K": [830, 632, 433, 234], "900 K": [867, 669, 470, 272]}, "seebeck_coefficient_with_scattering_by_density_of_states_microvolt_per_K": {"300 K": [760, 562, 363, 164], "600 K": [816, 618, 419, 221], "900 K": [859, 661, 462, 265]}, "seebeck_coefficient_by_axis_microvolt_per_K": {"a": {"300 K": [808, 610, 412, 216], "600 K": [873, 675, 476, 279], "900 K": [907, 709, 511, 312]}, "c": {"300 K": [768, 569, 370, 167], "600 K": [803, 604, 405, 204], "900 K": [831, 633, 434, 234]}}, "conductivity_over_relaxation_time_1e18_per_ohm_m_s": {"300 K": [0.0067, 0.067, 0.67, 6.2], "600 K": [0.0043, 0.043, 0.42, 4.0], "900 K": [0.0031, 0.031, 0.31, 3.0]}, "conductivity_over_relaxation_time_by_axis_1e18_per_ohm_m_s": {"a": {"300 K": [0.0029, 0.029, 0.29, 2.8], "600 K": [0.0025, 0.025, 0.25, 2.4], "900 K": [0.0022, 0.022, 0.22, 2.2]}, "c": {"300 K": [0.014, 0.14, 1.4, 13], "600 K": [0.0078, 0.078, 0.77, 7.0], "900 K": [0.0049, 0.049, 0.49, 4.5]}}, "fermi_level_below_the_valence_band_top_eV": {"300 K": [-0.19, -0.13, -0.07, 0.0], "600 K": [-0.42, -0.3, -0.18, -0.06], "900 K": [-0.67, -0.49, -0.31, -0.13]}, "conductivity_mass_in_electron_masses": {"300 K": [4.2, 4.2, 4.2, 4.5], "600 K": [6.6, 6.6, 6.7, 7.1], "900 K": [9.1, 9.1, 9.1, 9.5]}, "seebeck_mass_in_electron_masses": {"300 K": [9.2, 9.1, 9.1, 8.2], "600 K": [6.8, 6.8, 6.7, 6.4], "900 K": [6.0, 6.0, 6.0, 5.9]}, "highest_power_factor_over_relaxation_time_1e10_W_per_m_K2_s": {"300 K": 21, "600 K": 22, "900 K": 22}, "doping_at_that_power_factor_per_cm3": {"300 K": 9e+20, "600 K": 1e+21, "900 K": 1e+21}, "seebeck_coefficient_at_that_power_factor_microvolt_per_K": {"300 K": 188, "600 K": 234, "900 K": 272}, "gap_of_these_bands_eV": 2.77}, "ground_state": {"method": "r²SCAN", "program": "dft", "energy_above_hull_meV_per_atom": 27, "magnetic_order": "none"}, "notes_on_the_results": {"notes": ["The bands are r²SCAN's, corrected by a fit to HSE06's own levels at 37 k-points. Near the edges the fit misses a point that is left out of it by about 6 meV, on average.", "The bands have a gap of 2.77 eV, against a gap of 1.66 eV in r²SCAN with spin–orbit coupling. HSE06 places f bands only roughly, so these results would be unreliable if the narrow f bands of La lay near a band edge, which this calculation doesn't tell.", "Within 0.3 eV of their top, the valence bands have maxima at Γ (one valley), at the zone-boundary point k = (0, 0, 1) (one valley, 0.09 eV lower), at Γ (one valley, 0.13 eV lower), at the zone-boundary point k = (0.5, 0.5, 0) (2 valleys, 0.16 eV lower) and further off at other points. Here k is in the reciprocal axes of the conventional cell. Valleys with a barrier of under 15 meV between them count as one.", "The highest power factor is sought among the dopings of 10¹⁷ to 10²¹ per cm³ that give the coefficient the carriers' own sign, and leave the Fermi level within 0.5 eV of the gap. At 600 and 900 K it is still rising at one of those limits.", "The remaining notes are on the crystal's structure and ground state.", "The crystal lies 27 meV per atom above another structure of this formula, one from our own calculations in space group P2_1/c."]}, "run_times": {"this_property": ["r²SCAN+SOC single point with band energies, 5 runs (12 atoms, 4×4×4 k-mesh): from 7 s (bands at 6 k-points) to 23 s (bands at 100 k-points) on 16 vCPUs (AMD EPYC), summing to 60 s.", "Gaussian-process model of a hybrid's correction to the bands, 3 runs: 1 to 2 s each on 4 vCPUs (Intel Xeon), summing to 5 s.", "HSE06+SOC single point with band energies, 2 runs (12 atoms, 3×3×3 k-mesh, light settings): 67 s (bands at 13 k-points) and 77 s (bands at 18 k-points) on 16 vCPUs (AMD EPYC).", "BoltzTraP2, band interpolation and Boltzmann transport (12 atoms, 13 bands, 119 irreducible k-points): 6 s on 4 vCPUs (Intel Xeon).", "BoltzTraP2, band interpolation and search for valleys (12 atoms, 13 bands, 119 irreducible k-points): 2 s on 4 vCPUs (Intel Xeon).", "Together these used 55 vCPU-minutes."]}}